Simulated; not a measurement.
{"formula": "Am(SO4)(OH)", "space_group": "P2_1/c", "property": "relaxed structure and formation energy", "method": {"name": "r²SCAN", "program": "dft", "known_error": "On compounds of Pa to Cm in our tests, with or without rVV10, it missed over 50 measured formation enthalpies by 0.07 to 0.08 eV per atom and 147 volumes by 2.2% on average."}, "notes": ["DFT took every step of the relaxation. No distortion of lower symmetry was looked for, except any that an order of spins or orbitals brings, so the crystal may be unstable against one.", "The values with spin–orbit coupling rest on a further run, with no atom moved and the spins started along c. All the others leave it out. With Pa to Cm we haven't tested the coupling's effect on the formation energy against measurement, and it can differ much between functionals and between programs.", "The hull is built from a list of measured and predicted phases of these elements, in the same method. Most of those were relaxed by a learned potential and then loosely by DFT, which in a few left the potential's cell as it was.", "In our tests the cohesive energies of Th to Cm missed by up to 1 eV per atom.", "The density takes Am's mass number as 243.", "A label such as O1 counts that element's sites, in the structure's order.", "Our list of phases has no other structure of this formula, so none was compared.", "Nearly all the compounds of Am from which the hull is built are copies of like elements' compounds, so a missing competing phase is likelier than usual.", "A partly filled 5f shell has several states in r²SCAN, and a calculation can end in one that is up to 0.1 eV per atom above the lowest, with another gap and another ranking of the magnetic orders. In our tests against measurement, r²SCAN bound trivalent americium too weakly, by about 0.8 eV for each Am atom, and tetravalent by 0.4. So it can make americium divalent where it really isn't.", "The moments on americium are the spins alone, without the orbital moment. In trivalent americium, the usual kind, the orbital moment cancels the spin, so americium may really have no moment.", "Americium has no stable isotope, so this crystal is radioactive.", "Its two gaps alone don't show whether spin–orbit coupling has inverted the bands.", "With spin–orbit coupling a gap in r²SCAN is usually too narrow, unless the bands are inverted, so it needn't be nearer the real one than the gap without.", "r²SCAN can choose the wrong magnetic order, or give one to a crystal that really has none."], "caution": "Some of these results are doubtful; see the notes after them.", "values": {"formation_energy_eV_per_atom": -2.077, "energy_above_hull_meV_per_atom": 0, "cohesive_energy_eV_per_atom": 4.8, "band_gap_eV": 0.57, "gap_is_direct": false, "least_direct_gap_eV": 0.61, "density_g_per_cm3": 6.43, "volume_Å3_per_atom": 11.5, "magnetic_order": "ferromagnetic", "kind_of_order_is_decided_in_this_method": false, "net_moment_μB_per_formula_unit": 6.0, "formation_energy_with_spin_orbit_eV_per_atom": -2.091, "band_gap_with_spin_orbit_eV": 0.27, "dimensions_of_bonding": 3, "is_polar": false, "nearest_neighbours_Å": {"H–O": 0.97, "S–O": 1.46, "Am–O": 2.38}, "neighbours": {"Am": "9 O at 2.38 to 2.78 Å", "H": "1 O at 0.97 Å, facing 1 O at 2.35 Å (O–H···O 156°)", "S": "4 O (1 at 1.46, 2 at 1.47 and 1 at 1.51 Å)", "O1 and O5": "1 S at 1.47 to 1.51 Å and 2 Am at 2.54 to 2.78 Å", "O2 and O4": "1 S at 1.46 to 1.47 Å and 1 Am at 2.38 to 2.48 Å", "O3": "1 H at 0.97 Å and 3 Am (1 at 2.41, 1 at 2.42 and 1 at 2.59 Å)"}, "shortest_distances_of_other_pairs_Å": {"Am–Am": 3.67}, "lowest_mixture_of_other_formulas": [{"formula": "Am2(SO4)3", "space_group": "C2/c", "share_of_atoms": 0.398, "formation_energy_eV_per_atom": -2.126, "structure_is_by_analogy": true}, {"formula": "Am2(SO4)3·8H2O", "space_group": "C2/c", "share_of_atoms": 0.32, "formation_energy_eV_per_atom": -1.505, "structure_is_by_analogy": true}, {"formula": "Am2O2(SO4)", "space_group": "C2/c", "share_of_atoms": 0.281, "formation_energy_eV_per_atom": -2.599, "structure_is_by_analogy": true}], "energy_above_that_mixture_meV_per_atom": -17}, "structure": {"cell": {"a": 4.499, "b": 12.495, "c": 7.024, "beta": 111.27}, "sites": [["Am", "4e", 0.1614, 0.0651, 0.3027], ["H", "4e", 0.201, 0.6526, 0.9666], ["S", "4e", 0.4071, 0.1454, 0.8895], ["O", "4e", 0.1986, 0.0685, 0.9498], ["O", "4e", 0.2309, 0.2458, 0.8219], ["O", "4e", 0.2242, 0.5839, 0.0351], ["O", "4e", 0.3027, 0.665, 0.4333], ["O", "4e", 0.4771, 0.0973, 0.7186]], "relaxed_in": "r²SCAN", "before_relaxation": {"source": "a guess, made by putting other elements into another crystal's structure, with its cell estimated from like compounds, by learned potentials and a fit to DFT's volumes", "left_out_as_compressed": true, "compared_with": "the relaxed cell, which is over 3% larger"}}, "notes_on_the_results": {"notes": ["The lowest orders that were compared lie within 1 meV per magnetic atom of each other, so in this method the crystal would order only below about 10 K, if at all, unless other pairs of spins couple more strongly.", "Through its 9 O, Am shares a face with 1 Am, edges with 2 Am, and corners with 2 Am and 6 S. Through its 4 O, S shares corners with 6 Am.", "The formation energy is relative to distorted double hcp Am (antiferromagnetic in r²SCAN, unlike the real metal), H₂ molecules, orthorhombic S₈ and O₂ molecules.", "The relaxed crystal is itself among the listed phases, one built by analogy with a form of SmHSO₅.", "The magnetic order is undecided, since the lowest states are too close to rank with confidence.", "The gap depends on the order: in r²SCAN and on the same k-points, another state, with opposed spins and no net moment, has a gap that is 0.13 eV wider.", "The band gap is indirect, from a point near k = (0.33, 0.06, −0.46) to the zone-boundary point k = (0, 0.5, 0.5). Both edges of the gap belong to the majority spin. The least direct gap within one spin lies at a point near k = (0.12, 0, −0.39). r²SCAN puts the filled 5f levels of americium too high and the empty ones too low, so the real gap may be much wider than r²SCAN's, as it was by 1.5 to 2 eV in our tests of three dioxides. Here k is in the reciprocal axes of the conventional cell."]}, "run_times": {"relaxation_and_ground_state": ["r²SCAN single point, 21 runs (spin-polarised): from 39 s (32 atoms, 36 k-points, light settings) to 5.5 min (32 atoms, 96 k-points) on 16 vCPUs (Intel Xeon), summing to 33 min.", "r²SCAN relaxation (32 atoms, 60 k-points, spin-polarised, 10 steps): 6.1 min on 16 vCPUs (Intel Xeon).", "r²SCAN single point with band energies, 3 runs (32 atoms, spin-polarised): from 78 s (30 k-points, bands at 23 k-points) to 3.9 min (96 k-points, bands at 126 k-points) on 16 vCPUs (Intel Xeon), summing to 7.7 min.", "r²SCAN+SOC single point with band energies, 2 runs (32 atoms, 30 k-points): 15 min (bands at 23 k-points) and 47 min (with a search for the band edges over many further k-points) on 16 vCPUs (Intel Xeon).", "Together these used 29 vCPU-hours."]}}